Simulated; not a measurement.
{"formula": "Ag2FeGeS4", "space_group": "I-4", "property": "orbital make-up of the electronic states", "method": {"name": "r²SCAN, with Löwdin's projections of the states", "program": "our DFT code", "known_error": "In our tests on 61 crystals, our DFT code and VASP agreed within 0.05 eV on a centre and 1 point on a share nine times in ten, but another choice of orbitals often changes a share by 10 to 60% of itself, and typically moves a centre by 0.1 eV, or by 0.3 for an early metal's d and 0.7 for a metal's p."}, "notes": ["Our DFT code projects the states on free atoms' orbitals, made orthogonal by Löwdin's method, and our own script averages over energy, so counts and shares are approximate.", "A shell's centre is the mean energy of the middle 80% of its filled states, over all its element's atoms, and its marks are the means around their 10% and 90% points. Its count includes its share of the bonds, so a formally empty shell has one too.", "Energies are from the valence-band top, and states are counted down to −12 eV, or −17 for Ge 4s, Ge 4p and S 3p. A shell may have gaps between its marks, so its centre is a mean and needn't be a level. Weight in a distant band can pull a mark far out, and the centre too.", "The shares of the highest filled and the lowest empty state are means over any states that are degenerate with them. Those within 0.3 eV can differ, since a flatter band nearby can outweigh that state.", "The rest of the states lies in shells that aren't named, such as most elements' outer s, or in no orbital, as between the atoms. Most metals' empty p shells aren't projected on, so their neighbours' counts and shares take in part of that weight.", "The remaining notes are on the crystal's structure and ground state.", "r²SCAN can choose the wrong magnetic order, or give one to a crystal that really has none."], "caution": "The crystal's structure or ground state is in some doubt; see the notes after the results.", "values": {"filled_shells": {"Ag 4d": {"electrons_per_atom": 9.8, "centre_eV": -3.64, "lower_mark_eV": -5.0, "upper_mark_eV": -1.8}, "Fe 3d": {"electrons_per_atom": 6.4, "centre_eV": -3.09, "lower_mark_eV": -5.2, "upper_mark_eV": -0.5}, "Ge 4s": {"electrons_per_atom": 1.2, "centre_eV": -10.88, "lower_mark_eV": -15.0, "upper_mark_eV": -6.1}, "Ge 4p": {"electrons_per_atom": 2.1, "centre_eV": null, "lower_mark_eV": null, "upper_mark_eV": -2.6}, "S 3p": {"electrons_per_atom": 4.8, "centre_eV": -3.81, "lower_mark_eV": -6.2, "upper_mark_eV": -1.2}}, "shares_within_0.3_eV_of_the_valence_band_top_percent": {"Fe 3d": 76, "S 3p": 11, "Ag 4d": 3, "Ge 4p": 2, "Ge 4s": 2, "the rest": 6}, "shares_within_0.3_eV_of_the_conduction_band_bottom_percent": {"Fe 3d": 75, "S 3p": 11, "Ge 4s": 3, "Ag 4d": 2, "Ge 4p": 2, "the rest": 8}, "shares_of_the_highest_filled_state_percent": {"Fe 3d": 76, "S 3p": 12, "Ag 4d": 3, "Ge 4p": 2, "Ge 4s": 1, "the rest": 5}, "shares_of_the_lowest_empty_state_percent": {"Fe 3d": 56, "S 3p": 13, "Ge 4s": 8, "Ag 4d": 2, "the rest": 21}}, "structure": {"cell": {"a": 5.688, "c": 10.59}, "sites": [["Ag", "2a", 0, 0, 0], ["Ag", "2c", 0, 0.5, 0.25], ["Fe", "2b", 0, 0, 0.5], ["Ge", "2d", 0, 0.5, 0.75], ["S", "8g", 0.2086, 0.2564, 0.6264]], "relaxed_in": "r²SCAN", "starting_structure": "a calculated one from the Open Quantum Materials Database"}, "ground_state": {"method": "r²SCAN", "program": "our DFT code", "energy_above_hull_meV_per_atom": 0, "magnetic_order": "antiferromagnetic"}, "notes_on_the_results": {"notes": ["Part of Ge 4p lies far down, among the s bands, which pull its lower mark down to −13.8 eV, and can pull its centre too, which comes out at −7.27 eV, so neither is given as a value.", "The remaining notes are on the crystal's structure and ground state.", "Without a U, the gap in r²SCAN of a compound with moments on an open d shell can be several times too narrow."]}, "run_times": {"this_property": ["Our DFT code, r²SCAN single point with density of states (16 atoms, 90 k-points, 660-point k-mesh for the density of states, spin-polarised): 2.7 min on 16 vCPUs (AMD EPYC)."]}}